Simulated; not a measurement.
{"material": "amorphous SiO₂/largely crystalline HfO₂ with an oxide layer of 50% Mg and 50% Sr", "family": "dipole layers between amorphous silica and largely crystalline hafnia", "design": {"dopant": "Mg", "codopant": "Sr", "share": 50}, "added_cations_1e14_per_cm2": {"Mg": 3.63, "Sr": 3.63}, "method": "Learned potentials made this structure. NEP89 quenched the two films, and PET-MAD relaxed them, and then, with every mass set to 25 u, melted the middle of the stack at 5000 K, held it at 3200 K for 4.5 ps, cooled it to 1400 K in 9 ps and then to 100 K, and relaxed it. r²SCAN at 500 eV (PAW, Γ point, dipole correction) then relaxed it for up to 12 steps, towards 0.12 eV/Å. Atoms tagged 0 stayed where the potentials put them, and those tagged 2 moved as one body. The undoped stacks' and crystalline oxides' values were calculated beforehand in the DFT code, with the same PAW files. A threshold shift is the vacuum step of a blank, which is the same stack with a layer of HfO₂, less this stack's.", "check_against_measurements": "This method missed its check: for six elements, differences between mean shifts were 0.32 V off, where 0.25 was allowed and predicting no change gives 0.44. That supports a large change's direction, and not its size. The other quantities are unchecked. Measured with Sr alone, in other stacks: the most negative of five caps of unknown dose (Kirsch et al., Applied Physics Letters, 2008), whose shifts were 0.25 to 0.6 V in size (Sivasubramani et al., VLSI Symposium 2007).", "limits": "There is no silicon channel, gate metal or fixed charge, and the layer was put at the interface by hand. The potentials have no explicit long-range electrostatics. PET-MAD's energies favour large dipoles more than r²SCAN's do, so it probably exaggerates differences between layers. The slab's free faces can set its gap. The melt's height is fixed by an assumed volume for each oxide, which the added thickness mostly repeats.", "note": "This is one small glass. Its step scatters from glass to glass by 0.6 to 1.2 V, depending on the layer, so only the mean of many is a prediction. A state's shares are as the DFT code divides it among the atoms, and another division would give other shares.", "zero_of_the_shifts": "The blank only adds HfO₂ to HfO₂, which should shift nothing, yet its vacuum step lies 0.26 ± 0.05 V from that of the stack with no layer, for an unknown cause. So the zero of these shifts is unsure by about that much, and those from the blank were mostly more negative than the measured ones.", "threshold_shift_of_all_cells_V": {"mean": -0.717, "standard_error": 0.08, "cells": 128, "mean_from_the_stack_with_no_layer": -0.452}, "r2SCAN": {"vacuum_step_hafnia_less_silica_eV": 0.423, "slab_gap_eV": 3.711, "highest_filled_state_shares": {"O": 0.95, "Si": 0.0, "Hf": 0.04, "Sr": 0.01, "Mg": 0.0}, "lowest_empty_state_shares": {"O": 0.68, "Si": 0.22, "Hf": 0.01, "Sr": 0.06, "Mg": 0.03}, "threshold_shift_V": -1.339, "largest_force_left_eV_per_angstrom": 0.088, "dopants": {"Mg": {"effective_coordination_number": 3.94, "oxygen_bond_angstrom": 2.0, "share_of_its_oxygens_on_Si": 0.71, "share_of_its_oxygens_on_Hf": 0.29}, "Sr": {"effective_coordination_number": 4.72, "oxygen_bond_angstrom": 2.482, "share_of_its_oxygens_on_Si": 0.39, "share_of_its_oxygens_on_Hf": 0.67}}, "Si_O_Si_bridges": 43, "oxygens_on_one_Si": 10, "O_O_bonds": 0}, "structure_from_the_learned_potentials": {"cell_angstrom": [10.5, 10.5, 29.0], "elements": "O O O O O O O O O O Si O O Si O Si O Si Si Si O O Si O Si Si O O O O O O O O O Si Si Si Si O O O O Si Si Si Si O O O O O O Si O Si Si Si O Si Si O O O Si O O O O O O O O O Hf O O Hf O O O O Hf Hf O Hf Hf O O O O O O O Hf Hf Hf O O O Hf O O O O Hf O O O O O Hf Hf O O O O Hf O O O Hf Hf O O Hf Hf O O O Hf O Hf O O Hf Hf O Hf O Hf O O O Sr Mg O Sr O Sr Mg Mg Mg O O O Sr O O O", "tags": "1111110101100110011011001100011111101000000011001010110101000101010000002122121222221111211211111221122111122212122222112121221122222111112122111111111111111111", "positions_angstrom": [[3.598, 6.268, 13.485], [6.258, 7.941, 19.789], [8.513, 10.003, 14.588], [0.88, 0.392, 10.495], [9.807, 5.438, 11.618], [0.11, 3.902, 13.607], [4.453, 9.65, 6.955], [0.453, 1.388, 13.609], [8.537, 1.467, 6.506], [8.427, 7.182, 10.422], [4.564, 5.677, 12.34], [7.376, 3.233, 5.193], [0.946, 4.693, 7.195], [3.6, 2.954, 12.355], [5.711, 0.255, 10.849], [6.876, 3.673, 9.116], [5.668, 2.308, 6.718], [5.168, 0.537, 12.367], [1.29, 2.053, 10.463], [7.638, 4.477, 6.234], [7.649, 4.592, 10.239], [6.977, 2.121, 9.596], [7.037, 1.801, 5.978], [3.736, 7.984, 9.014], [10.128, 2.542, 12.806], [10.09, 10.188, 9.713], [4.227, 7.091, 6.607], [0.634, 2.072, 6.786], [2.06, 8.692, 7.088], [6.379, 8.267, 14.712], [3.87, 4.377, 11.651], [4.71, 6.716, 11.11], [6.316, 0.148, 13.456], [0.061, 2.718, 11.244], [7.579, 8.509, 12.493], [10.15, 5.696, 7.218], [7.734, 8.526, 10.904], [1.544, 3.213, 7.524], [5.978, 0.838, 9.365], [6.539, 0.26, 5.601], [0.088, 8.867, 8.92], [5.784, 6.479, 8.583], [7.687, 3.846, 7.732], [4.573, 2.698, 7.844], [2.366, 6.743, 14.489], [5.123, 7.422, 9.741], [0.469, 8.68, 7.338], [9.09, 5.178, 6.093], [6.301, 8.475, 10.13], [5.279, 3.87, 8.758], [3.797, 10.408, 12.818], [10.352, 9.984, 6.563], [2.636, 2.098, 11.353], [7.26, 9.337, 13.885], [9.738, 0.863, 8.693], [10.125, 5.448, 13.281], [5.798, 6.813, 6.976], [8.921, 5.681, 10.251], [4.536, 1.378, 8.8], [9.944, 0.983, 7.092], [3.575, 8.362, 7.425], [8.796, 9.76, 10.587], [6.461, 5.6, 6.147], [3.09, 3.113, 13.85], [6.073, 9.755, 6.818], [5.115, 2.228, 12.382], [9.519, 5.755, 8.712], [6.605, 8.215, 6.666], [3.15, 3.108, 7.183], [6.627, 10.364, 8.233], [1.504, 2.949, 9.112], [10.481, 7.232, 6.821], [4.557, 1.326, 21.99], [1.128, 5.24, 18.086], [1.054, 8.047, 23.379], [1.052, 9.301, 21.796], [9.491, 2.819, 19.432], [6.303, 5.463, 22.279], [4.129, 2.305, 18.888], [1.057, 6.576, 21.992], [6.303, 4.088, 23.749], [8.05, 9.303, 21.796], [9.804, 5.464, 22.279], [4.556, 2.796, 23.381], [0.895, 10.444, 18.002], [0.877, 4.085, 19.634], [7.686, 3.763, 16.369], [1.285, 2.39, 18.648], [8.054, 6.579, 21.989], [2.699, 6.036, 15.918], [2.799, 4.926, 20.092], [1.057, 4.05, 21.799], [4.596, 10.39, 18.001], [6.319, 2.754, 17.267], [2.76, 6.483, 18.123], [1.058, 9.015, 19.537], [2.691, 1.051, 18.144], [2.806, 1.648, 23.807], [2.804, 4.089, 23.758], [9.147, 2.263, 16.498], [8.048, 4.127, 19.766], [9.799, 1.649, 23.806], [2.806, 6.9, 23.807], [2.874, 7.761, 19.83], [6.934, 3.018, 14.741], [6.305, 6.562, 18.088], [6.298, 5.35, 20.028], [6.304, 9.34, 23.754], [8.055, 1.331, 21.981], [4.554, 6.578, 21.988], [2.782, 10.388, 20.007], [9.802, 0.213, 22.28], [4.673, 4.019, 19.704], [6.303, 6.897, 23.806], [9.804, 6.899, 23.805], [4.56, 9.302, 21.794], [4.551, 4.051, 21.798], [2.804, 0.214, 22.279], [9.771, 5.231, 20.215], [9.824, 0.063, 20.089], [1.053, 1.326, 21.996], [4.52, 8.973, 19.612], [4.556, 8.047, 23.379], [8.839, 5.794, 14.179], [2.804, 9.34, 23.748], [8.054, 2.797, 23.375], [6.068, 1.266, 18.629], [4.506, 5.134, 18.058], [8.054, 4.055, 21.793], [6.309, 1.646, 23.804], [8.053, 8.048, 23.38], [9.802, 4.091, 23.75], [6.306, 0.211, 22.278], [7.728, 7.928, 17.794], [8.083, 5.072, 17.999], [8.018, 9.086, 19.526], [9.829, 1.217, 18.318], [6.197, 10.448, 20.176], [1.054, 2.799, 23.383], [6.465, 2.782, 19.918], [2.805, 5.461, 22.284], [9.799, 9.34, 23.752], [9.772, 8.077, 19.533], [4.577, 7.704, 17.781], [9.849, 6.838, 17.4], [6.856, 3.387, 12.87], [6.478, 5.559, 16.122], [4.343, 9.252, 15.694], [0.928, 6.355, 13.706], [1.551, 9.8, 12.902], [1.71, 2.229, 14.843], [8.336, 1.414, 14.711], [6.962, 6.396, 14.396], [1.44, 7.939, 17.805], [5.978, 5.241, 13.015], [2.389, 8.342, 14.582], [4.454, 4.05, 15.799], [8.553, 2.322, 12.88], [2.775, 1.43, 16.216], [7.932, 0.318, 18.26]]}, "structure_after_r2SCAN": {"cell_angstrom": [10.5, 10.5, 29.0], "elements": "O O O O O O O O O O Si O O Si O Si O Si Si Si O O Si O Si Si O O O O O O O O O Si Si Si Si O O O O Si Si Si Si O O O O O O Si O Si Si Si O Si Si O O O Si O O O O O O O O O Hf O O Hf O O O O Hf Hf O Hf Hf O O O O O O O Hf Hf Hf O O O Hf O O O O Hf O O O O O Hf Hf O O O O Hf O O O Hf Hf O O Hf Hf O O O Hf O Hf O O Hf Hf O Hf O Hf O O O Sr Mg O Sr O Sr Mg Mg Mg O O O Sr O O O", "tags": "1111110101100110011011001100011111101000000011001010110101000101010000002122121222221111211211111221122111122212122222112121221122222111112122111111111111111111", "positions_angstrom": [[3.395, 6.159, 13.376], [5.769, 7.936, 19.516], [8.428, 9.985, 14.607], [0.798, 0.383, 10.511], [9.675, 5.435, 11.593], [-0.119, 3.862, 13.55], [4.453, 9.65, 6.955], [0.209, 1.392, 13.416], [8.537, 1.467, 6.506], [8.392, 7.218, 10.331], [4.378, 5.629, 12.223], [7.376, 3.233, 5.193], [0.946, 4.693, 7.195], [3.46, 2.927, 12.268], [5.708, 0.251, 10.836], [6.876, 3.673, 9.116], [5.668, 2.308, 6.718], [5.148, 0.546, 12.35], [1.196, 2.037, 10.433], [7.638, 4.477, 6.234], [7.587, 4.63, 10.219], [6.98, 2.121, 9.585], [7.037, 1.801, 5.978], [3.736, 7.984, 9.014], [9.901, 2.546, 12.641], [10.044, 10.174, 9.707], [4.227, 7.091, 6.607], [0.634, 2.072, 6.786], [2.06, 8.692, 7.088], [6.229, 8.274, 14.532], [3.726, 4.324, 11.5], [4.53, 6.716, 11.048], [6.368, 0.219, 13.388], [-0.047, 2.773, 11.121], [7.626, 8.519, 12.458], [10.15, 5.696, 7.218], [7.693, 8.536, 10.872], [1.544, 3.213, 7.524], [5.978, 0.838, 9.365], [6.539, 0.26, 5.601], [0.088, 8.867, 8.92], [5.784, 6.479, 8.583], [7.687, 3.846, 7.732], [4.573, 2.698, 7.844], [2.157, 6.684, 14.351], [5.086, 7.404, 9.739], [0.469, 8.68, 7.338], [9.09, 5.178, 6.093], [6.233, 8.458, 10.164], [5.279, 3.87, 8.758], [3.843, 10.33, 12.85], [10.352, 9.984, 6.563], [2.54, 1.988, 11.31], [7.216, 9.328, 13.84], [9.738, 0.863, 8.693], [9.923, 5.429, 13.248], [5.798, 6.813, 6.976], [8.86, 5.707, 10.218], [4.536, 1.378, 8.8], [9.944, 0.983, 7.092], [3.575, 8.362, 7.425], [8.704, 9.784, 10.504], [6.461, 5.6, 6.147], [2.838, 3.132, 13.702], [6.073, 9.755, 6.818], [4.973, 2.217, 12.312], [9.519, 5.755, 8.712], [6.605, 8.215, 6.666], [3.15, 3.108, 7.183], [6.627, 10.364, 8.233], [1.504, 2.949, 9.112], [10.481, 7.232, 6.821], [4.028, 1.33, 21.667], [0.587, 5.232, 17.758], [0.526, 8.051, 23.057], [0.523, 9.305, 21.474], [8.97, 2.832, 19.049], [5.774, 5.466, 21.956], [3.656, 2.362, 18.439], [0.528, 6.58, 21.669], [5.774, 4.092, 23.427], [7.522, 9.307, 21.474], [9.275, 5.468, 21.957], [4.027, 2.799, 23.058], [0.42, 10.42, 17.671], [0.336, 4.084, 19.306], [7.378, 3.801, 16.125], [0.795, 2.365, 18.366], [7.525, 6.582, 21.667], [2.366, 5.919, 15.748], [2.273, 4.94, 19.736], [0.528, 4.054, 21.477], [4.125, 10.407, 17.695], [6.024, 2.78, 17.027], [2.268, 6.442, 17.895], [0.568, 9.008, 19.224], [2.202, 1.044, 17.815], [2.277, 1.652, 23.484], [2.275, 4.093, 23.435], [8.823, 2.292, 16.194], [7.532, 4.108, 19.464], [9.271, 1.653, 23.484], [2.277, 6.903, 23.485], [2.373, 7.767, 19.561], [6.651, 3.02, 14.508], [5.828, 6.563, 17.864], [5.797, 5.339, 19.732], [5.775, 9.343, 23.432], [7.526, 1.335, 21.658], [4.026, 6.582, 21.665], [2.289, 10.398, 19.679], [9.273, 0.217, 21.958], [4.167, 4.004, 19.412], [5.774, 6.901, 23.484], [9.275, 6.903, 23.483], [4.031, 9.306, 21.472], [4.022, 4.054, 21.476], [2.275, 0.217, 21.957], [9.241, 5.216, 19.908], [9.303, 0.072, 19.761], [0.524, 1.33, 21.674], [4.02, 8.977, 19.315], [4.027, 8.051, 23.056], [8.622, 5.759, 14.135], [2.276, 9.344, 23.426], [7.525, 2.801, 23.053], [5.586, 1.281, 18.343], [4.072, 5.161, 17.802], [7.525, 4.059, 21.471], [5.78, 1.65, 23.481], [7.524, 8.052, 23.058], [9.274, 4.095, 23.428], [5.778, 0.214, 21.956], [7.2, 7.971, 17.488], [7.625, 5.136, 17.739], [7.52, 9.114, 19.209], [9.366, 1.199, 17.992], [5.691, 10.446, 19.853], [0.525, 2.803, 23.061], [5.917, 2.77, 19.66], [2.276, 5.465, 21.961], [9.27, 9.344, 23.429], [9.269, 8.098, 19.194], [4.091, 7.707, 17.522], [9.354, 6.911, 17.038], [6.678, 3.444, 12.673], [6.06, 5.541, 15.854], [4.184, 9.224, 15.5], [0.716, 6.337, 13.594], [1.531, 9.939, 12.954], [1.275, 2.469, 14.666], [8.002, 1.405, 14.494], [6.702, 6.384, 14.237], [0.967, 7.903, 17.519], [5.831, 5.253, 12.807], [2.253, 8.273, 14.43], [4.127, 3.965, 15.676], [8.33, 2.358, 12.642], [2.311, 1.449, 15.901], [7.431, 0.34, 17.926]]}, "run_times": ["melt and quench of 2 cells with the learned potential PET-MAD, 64 runs (160 atoms): 1,977 to 6,755 s each on 4 vCPUs (AMD EPYC, Intel Xeon).", "r²SCAN relaxation, 128 runs (160 atoms): 87 to 1,146 s each on 16 vCPUs (AMD EPYC, Intel Xeon).", "HSE06 single point, 4 runs (160 atoms): 406 to 487 s each on 16 vCPUs (AMD EPYC)."]}